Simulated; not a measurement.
{"formula": "Fe2O2(TeO3)", "space_group": "P2_1/c", "property": "relaxed structure and formation energy", "method": {"name": "r²SCAN+U (U = 2.5 eV on Fe)", "program": "dft", "known_error": "On oxides and halides with a U in our tests, it missed measured formation enthalpies by 0.03 eV per atom and volumes by 1% on average. Its competing phases and elements may have used one too. Put on one zero, their energies agreed within 0.13 meV per atom in nine of ten, but about one magnetic run in fifty ended in another state."}, "notes": ["A learned potential took the relaxation's first steps, and DFT finished it. No distortion of lower symmetry was looked for, except any that an order of spins or orbitals brings, so the crystal may be unstable against one.", "The values with spin–orbit coupling rest on a further run, with no atom moved and the spins started along c. All the others leave it out.", "The hull is built from a list of measured and predicted phases of these elements, in the same method. Most of those were relaxed by a learned potential and then loosely by DFT, which in a few left the potential's cell as it was.", "The energies of the metals with a U, and of O₂, F₂ and Cl₂, each have a shift that is fitted to measured formation enthalpies.", "A label such as Fe1 counts that element's sites, in the structure's order.", "The formation energy is relative to Fe's fitted energy, trigonal Te and O₂'s fitted energy.", "Our list of phases has no other structure of this formula, so none was compared.", "In our tests on oxides, the gap in r²SCAN with a U missed measured ones by 0.5 eV on average, and was about as often too wide as too narrow.", "r²SCAN+U can choose the wrong magnetic order, or give one to a crystal that really has none."], "structure": {"cell": {"a": 7.699, "b": 4.955, "c": 10.878, "beta": 103.07}, "sites": [["Fe", "4e", 0.0322, 0.0634, 0.3675], ["Fe", "4e", 0.1838, 0.04, 0.0928], ["Te", "4e", 0.3582, 0.5513, 0.3359], ["O", "4e", 0.0519, 0.7505, 0.4847], ["O", "4e", 0.0945, 0.625, 0.7308], ["O", "4e", 0.2321, 0.1056, 0.6851], ["O", "4e", 0.2594, 0.2078, 0.9362], ["O", "4e", 0.4233, 0.6293, 0.6576]], "relaxed_in": "r²SCAN+U (U = 2.5 eV on Fe)", "before_relaxation": {"source": "a calculated one from the Materials Project", "space_group": "P2_1/c", "cell": {"a": 7.777, "b": 5.042, "c": 10.954, "beta": 102.99}, "sites": [["Fe", "4e", 0.0302, 0.0716, 0.3689], ["Fe", "4e", 0.1851, 0.0476, 0.092], ["Te", "4e", 0.3562, 0.5609, 0.3333], ["O", "4e", 0.051, 0.7499, 0.4845], ["O", "4e", 0.1004, 0.6267, 0.7329], ["O", "4e", 0.231, 0.1011, 0.6825], ["O", "4e", 0.2586, 0.2026, 0.9344], ["O", "4e", 0.4238, 0.62, 0.6604]]}}, "values": {"formation_energy_eV_per_atom": -1.498, "energy_above_hull_meV_per_atom": 1, "band_gap_eV": 2.45, "gap_is_direct": false, "least_direct_gap_eV": 2.57, "density_g_per_cm3": 5.25, "volume_Å3_per_atom": 12.63, "magnetic_order": "antiferromagnetic", "kind_of_order_is_decided_in_this_method": true, "net_moment_μB_per_formula_unit": 0.0, "formation_energy_with_spin_orbit_eV_per_atom": -1.491, "band_gap_with_spin_orbit_eV": 2.44, "dimensions_of_bonding": 3, "is_polar": false, "nearest_neighbours_Å": {"Te–O": 1.88, "Fe–O": 1.91}, "neighbours": {"Fe1 and Fe2": "6 O at 1.91 to 2.15 Å [FeO₆ octahedron, uneven bonds, angles 78 to 105°]", "Te": "3 O (1 at 1.88, 1 at 1.89 and 1 at 1.95 Å) [TeO₃ trigonal pyramid]", "O1": "4 Fe (2 at 1.99, 1 at 2.08 and 1 at 2.10 Å)", "O2": "3 Fe (1 at 1.91, 1 at 1.96 and 1 at 2.00 Å)", "O3 and O4": "1 Te at 1.88 to 1.95 Å and 2 Fe at 2.02 to 2.15 Å", "O5": "1 Te at 1.89 Å and 1 Fe at 2.00 Å (Te–O–Fe 124°)"}, "shortest_distances_of_other_pairs_Å": {"Fe–Fe": 2.98}, "lowest_mixture_of_other_formulas": [{"formula": "Fe2Te4O11", "space_group": "P2_1/c", "share_of_atoms": 0.531, "formation_energy_eV_per_atom": -1.319, "structure_is_from": "the Materials Project"}, {"formula": "Fe2O3", "space_group": "R-3c", "share_of_atoms": 0.469, "formation_energy_eV_per_atom": -1.703, "structure_is_from": "the Materials Project"}], "energy_above_that_mixture_meV_per_atom": 1}, "notes_on_the_results": {"notes": ["Through its 6 O, Fe1 shares edges with 4 Fe, and corners with 4 Fe (Fe–O–Fe 126 to 154°) and 2 Te. Through its 6 O, Fe2 shares edges with 4 Fe, and corners with 2 Fe (Fe–O–Fe 126 to 154°) and 3 Te. Through its 3 O, Te shares corners with 5 Fe.", "The relaxed crystal is itself among the listed phases, one from the Materials Project, and the Materials Project or the COD lists a sample in its space group.", "Occupations of the d shells' natural orbitals, out of 1 for each spin, with U = 2.5 eV on Fe: Fe1, majority 1.00 × 3, 0.99, 0.98 and minority 0.28, 0.22, 0.11, 0.10, 0.08; Fe2, majority 1.00 × 3, 0.99 × 2 and minority 0.27, 0.24, 0.10, 0.09 × 2.", "The band gap is indirect, from the zone-boundary point k = (0.5, 0, 0) to the zone-boundary point k = (0.5, 0.5, 0). The least direct gap lies at a point near k = (0.37, 0.5, −0.39). Here k is in the reciprocal axes of the conventional cell."]}, "run_times": {"relaxation_and_ground_state": ["The learned potential PET-OMat, first guess at the structure, which DFT may not use (32 atoms): 12 s on 4 vCPUs (Intel Xeon).", "r²SCAN+U single point, 61 runs (spin-polarised): from 7 s (32 atoms, 24 k-points, light settings) to 41 s (32 atoms, 96 k-points) on 16 vCPUs (AMD EPYC), summing to 16 min.", "r²SCAN+U single point (32 atoms, 24 k-points, light settings): 14 s on 4 vCPUs (AMD EPYC).", "r²SCAN+U relaxation, 2 runs (32 atoms, 24 k-points, spin-polarised, 6 steps): 20 to 31 s each on 16 vCPUs (AMD EPYC).", "r²SCAN+U single point with band energies, 4 runs (32 atoms, spin-polarised): from 23 s (18 k-points, bands at 14 k-points) to 96 s (96 k-points, bands at 80 k-points) on 16 vCPUs (AMD EPYC), summing to 4.2 min.", "r²SCAN+U+SOC single point with band energies (32 atoms, 18 k-points, bands at 14 k-points): 4.7 min on 16 vCPUs (AMD EPYC).", "Together these used 6.9 vCPU-hours."]}}